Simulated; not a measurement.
{"material": "amorphous Si₇₉Ti₂₁ oxide", "family": "silicate glasses and oxynitrides", "design": {"base": "Si", "second": "Ti", "second_percent": 21, "third": null, "third_percent": 0, "fourth": null, "fourth_percent": 0, "nitrogen": 0}, "nominal_atomic_percent": {"O": 66.67, "Si": 26.33, "Ti": 7.0}, "method": "One cell of this glass, which learned potentials quenched from the melt and DFT then relaxed. One cell's values scatter about the glass's. Springs kept the hot anions from pairing. So fast a quench leaves more disorder than a real glass has, and the composition may really crystallise or unmix. VASP then calculated the cells in r²SCAN+rVV10 at one k-point, without spin. A cell counts as relaxed if no force is over 0.15 eV/Å. A learned potential proposes how the ions follow a strain or a field, and directions in which it slides are pinned. That can leave one cell's modulus a fifth too high. The moduli are Voigt's averages, an upper bound. Neighbours are counted within 1.32 times the cation's usual distance to its three nearest anions, and their means are over the cations. The mean bond length averages each kind of bond's median. The formation energy is from the elements' crystals and molecules, whose runs had their own cutoff and k-meshes, with no correction. The electrons' responses are plain r²SCAN's. The spectrum is of independent electrons on a finer mesh, with the empty bands raised by HSE06's shift. Tauc's line is fitted where α is 30,000 to 200,000 per cm, and no gap is given where it ends well below the cells' lowest transitions. The index is at 633 nm, from ε∞ in a finite field, with that spectrum's dispersion.", "check_against_measurements": {"summary": "Against measurements on dense films and bulk glasses of oxides and oxynitrides, this method's mean error, and its root-mean-square error in a change, were: density 1% low and 5% (45 cases); Young's modulus 18% low and 21% (29 cases); index 1% high and 3% (34 cases); dielectric constant κ 3% low and 37% (76 cases); Tauc gap 13% low and 23% (31 cases, and 1 with no value). Over amorphous materials of all sorts, they were 1% high and 2% for 50 bond lengths, and 1% high and 13% for 53 coordination numbers. No formation energy or thermal conductivity was compared.", "properties": {"density": {"bar": "met", "least_change_taken_as_resolved": "12%"}, "Young's modulus": {"bar": "missed, with an error in a change of 21% (23% among films), against a bar of 11% and 64% for predicting no change", "least_change_taken_as_resolved": "26%"}, "refractive index": {"bar": "missed, with an error in a change of 4.1% among films, against a bar of 3.5% and 19% for predicting no change", "least_change_taken_as_resolved": "7%"}, "dielectric constant κ": {"bar": "missed, with an error in a change of 37% (45% among films), against a bar of 15% and 90% for predicting no change", "least_change_taken_as_resolved": "57%"}, "Tauc gap": {"bar": "missed, with an error in a change of 23%, against a bar of 9% and 39% for predicting no change", "least_change_taken_as_resolved": "26%"}, "mean bond length": {"bar": "missed, with an error in a change of 2.7% among films, against a bar of 2% and 22% for predicting no change", "least_change_taken_as_resolved": "4%"}, "mean coordination number": {"bar": "missed, with an error in a change of 13% (15% among films), against a bar of 10% and 69% for predicting no change", "least_change_taken_as_resolved": "17%"}}}, "atoms_in_the_cell": {"O": 66, "Si": 26, "Ti": 7}, "density_g_per_cm3": 2.535, "youngs_modulus_gpa": 58.371, "mean_coordination": 4.061, "mean_bond_length_angstrom": 1.667, "formation_energy_ev_per_atom": -2.99, "bulk_modulus_gpa": 33.785, "shear_modulus_gpa": 24.08, "failures": [], "structure_from_the_learned_potential": {"cubic_cell_side_angstrom": 11.214, "positions_angstrom": {"O": [[10.658, 4.941, 8.246], [6.129, 10.776, 6.182], [1.264, 11.09, 8.56], [8.44, 3.2, 8.66], [8.742, 5.799, 6.371], [5.435, 7.458, 2.64], [2.918, 4.368, 8.413], [1.096, 3.965, 10.856], [1.151, 1.422, 0.006], [1.858, 0.894, 6.277], [2.099, 8.241, 5.499], [0.408, 7.08, 3.963], [0.877, 2.433, 8.141], [0.802, 8.531, 8.373], [8.325, 0.567, 5.256], [11.086, 10.63, 2.131], [5.231, 2.935, 2.084], [9.553, 2.916, 5.826], [9.645, 9.794, 7.852], [6.772, 9.623, 4.282], [9.498, 1.394, 0.736], [6.39, 9.066, 10.708], [8.13, 7.246, 4.096], [1.743, 0.489, 3.638], [2.647, 9.283, 10.019], [3.068, 9.543, 7.497], [7.961, 7.401, 1.207], [7.32, 8.163, 6.42], [7.915, 2.655, 2.433], [0.174, 9.745, 4.536], [0.084, 9.972, 10.979], [8.786, 10.198, 10.297], [6.304, 3.655, 4.247], [4.284, 5.358, 1.386], [5.947, 4.167, 9.521], [10.62, 5.87, 10.759], [2.705, 7.075, 2.661], [8.29, 5.5, 9.578], [0.36, 8.001, 1.568], [4.409, 10.502, 0.26], [2.728, 3.092, 1.458], [6.38, 0.709, 10.372], [3.916, 7.85, 0.527], [10.511, 1.074, 4.104], [5.314, 1.907, 8.143], [9.747, 7.395, 8.764], [6.303, 5.977, 5.459], [4.557, 4.172, 6.242], [6.252, 1.056, 3.733], [0.772, 5.474, 1.821], [2.235, 9.745, 1.372], [10.708, 7.938, 6.273], [7.639, 9.735, 1.872], [3.421, 2.605, 10.239], [1.596, 4.132, 6.063], [10.577, 0.727, 6.711], [3.512, 10.484, 5.052], [7.07, 3.772, 6.688], [7.741, 0.405, 8.168], [7.802, 3.409, 11.206], [3.43, 4.399, 3.588], [3.575, 1.976, 4.768], [4.773, 8.433, 5.854], [5.326, 10.503, 8.799], [10.068, 3.858, 1.224], [10.143, 0.826, 9.283]], "Si": [[3.947, 3.935, 2.101], [0.255, 11.088, 3.628], [0.646, 9.536, 1.197], [9.718, 1.345, 5.486], [0.776, 0.963, 7.472], [1.946, 9.626, 8.638], [6.222, 0.679, 8.691], [7.571, 4.038, 9.749], [1.098, 6.89, 2.51], [0.531, 8.247, 5.072], [8.821, 2.814, 1.092], [2.694, 0.644, 4.929], [6.899, 0.027, 4.778], [9.851, 5.902, 9.338], [7.72, 6.78, 5.595], [3.316, 9.322, 0.258], [6.205, 9.163, 5.819], [5.624, 10.458, 10.425], [0.014, 4.777, 0.575], [2.116, 2.722, 0.007], [4.124, 6.923, 1.844], [6.442, 2.556, 3.088], [10.507, 8.437, 7.809], [3.333, 9.162, 5.972], [6.054, 4.406, 5.636], [9.029, 10.909, 8.861]], "Ti": [[7.199, 8.065, 2.721], [1.217, 4.152, 7.841], [3.157, 3.687, 5.191], [8.811, 4.045, 7.046], [4.434, 3.343, 8.919], [10.77, 0.553, 10.959], [7.99, 9.016, 0.3]]}}, "structure_relaxed_by_dft": {"cubic_cell_side_angstrom": 11.159, "positions_angstrom": {"O": [[10.586, 4.909, 8.23], [6.086, 10.65, 6.125], [1.268, 11.066, 8.508], [8.412, 3.129, 8.708], [8.761, 5.74, 6.332], [5.464, 7.395, 2.622], [2.894, 4.362, 8.393], [1.076, 3.902, 10.822], [1.124, 1.358, 0.048], [1.838, 0.878, 6.197], [2.048, 8.191, 5.492], [0.383, 7.045, 3.934], [0.869, 2.438, 8.059], [0.8, 8.523, 8.3], [8.267, 0.495, 5.178], [10.992, 10.579, 2.078], [5.249, 2.975, 2.118], [9.398, 2.877, 5.814], [9.56, 9.76, 7.818], [6.723, 9.482, 4.226], [9.409, 1.388, 0.715], [6.399, 9.131, 10.74], [8.196, 7.194, 4.044], [1.727, 0.519, 3.561], [2.654, 9.255, 9.962], [3.079, 9.531, 7.436], [7.966, 7.372, 1.145], [7.292, 8.054, 6.374], [7.897, 2.614, 2.5], [0.165, 9.721, 4.485], [0.057, 9.886, 10.879], [8.754, 10.269, 10.256], [6.307, 3.423, 4.409], [4.249, 5.348, 1.339], [5.888, 4.097, 9.537], [10.513, 5.801, 10.755], [2.717, 7.075, 2.664], [8.209, 5.47, 9.476], [0.372, 7.954, 1.54], [4.376, 10.539, 0.267], [2.743, 3.048, 1.458], [6.333, 0.815, 10.281], [3.939, 7.87, 0.54], [10.438, 1.103, 4.046], [5.228, 1.9, 8.02], [9.714, 7.377, 8.768], [6.338, 5.892, 5.303], [4.507, 4.204, 6.227], [6.183, 0.935, 3.635], [0.824, 5.437, 1.813], [2.212, 9.735, 1.362], [10.597, 7.928, 6.23], [7.729, 9.684, 1.913], [3.367, 2.512, 10.17], [1.572, 4.128, 6.018], [10.51, 0.704, 6.639], [3.48, 10.404, 4.96], [6.993, 3.865, 6.847], [7.689, 0.454, 8.074], [7.774, 3.482, 0.089], [3.433, 4.422, 3.572], [3.586, 1.972, 4.728], [4.722, 8.321, 5.802], [5.315, 10.46, 8.768], [10.054, 3.809, 1.326], [10.116, 0.876, 9.191]], "Si": [[3.938, 3.933, 2.09], [0.237, 11.062, 3.566], [0.632, 9.488, 1.157], [9.626, 1.324, 5.429], [0.764, 0.963, 7.398], [1.956, 9.604, 8.578], [6.167, 0.711, 8.597], [7.515, 4.001, 9.753], [1.114, 6.86, 2.5], [0.489, 8.222, 5.036], [8.781, 2.807, 1.153], [2.689, 0.643, 4.852], [6.844, 11.101, 4.706], [9.781, 5.872, 9.317], [7.746, 6.696, 5.529], [3.311, 9.327, 0.26], [6.161, 9.033, 5.771], [5.609, 10.496, 10.397], [0.017, 4.723, 0.61], [2.093, 2.655, 0.027], [4.128, 6.908, 1.832], [6.413, 2.48, 3.124], [10.436, 8.415, 7.775], [3.305, 9.103, 5.915], [6.033, 4.36, 5.673], [8.978, 10.922, 8.786]], "Ti": [[7.226, 7.993, 2.697], [1.211, 4.155, 7.793], [3.136, 3.682, 5.162], [8.772, 4.011, 7.093], [4.383, 3.306, 8.89], [10.67, 0.533, 10.886], [8.027, 9.019, 0.311]]}}, "run_times": ["melt and quench on the learned potential PET-MAD-S 1.6 (with VASP's single points, to correct its pressure), 5 runs (99 to 102 atoms): 6,214 to 8,529 s each on 4 vCPUs (AMD EPYC).", "r²SCAN+rVV10 relaxation in VASP, 6 runs (99 to 102 atoms): 261 to 1,755 s each on 16 vCPUs (AMD EPYC, Intel Xeon).", "r²SCAN response to a field in VASP, 4 runs (99 to 102 atoms): 995 to 1,999 s each on 16 vCPUs (AMD EPYC, Intel Xeon).", "r²SCAN response to a field in VASP (again, by damped steps, as the Born charges had missed their sum rule), 3 runs (99 to 102 atoms): 1,167 to 2,003 s each on 16 vCPUs (AMD EPYC, Intel Xeon).", "r²SCAN+rVV10 force constants in VASP, 4 runs (99 to 102 atoms): 426 to 1,009 s each on 16 vCPUs (AMD EPYC, Intel Xeon).", "r²SCAN+rVV10 elastic constants in VASP, 6 runs (99 to 102 atoms): 808 to 1,537 s each on 16 vCPUs (AMD EPYC, Intel Xeon).", "HSE06 levels in VASP, 4 runs (99 to 102 atoms): 139 to 212 s each on 16 vCPUs (AMD EPYC, Intel Xeon).", "r²SCAN optical spectrum in VASP, 4 runs (99 to 102 atoms): 468 to 891 s each on 16 vCPUs (AMD EPYC, Intel Xeon).", "r²SCAN response to a field in VASP (again, by damped steps, as the Born charges had missed their sum rule), with no result: 2,226 s on 16 vCPUs (AMD EPYC).", "melt and quench on the learned potential PET-MAD-S 1.6 (99 atoms): 4,673 s on 4 vCPUs (AMD EPYC)."]}